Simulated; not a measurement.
{"formula": "La2Ni3RuSn4", "space_group": "P-4m2", "property": "optical response and colour of a metal", "method": {"name": "r²SCAN", "program": "dft", "known_error": "In our tests on 21 metals, its reflectance near 633 nm missed the measured one by 4 percentage points in the median, but by 19 to 28 in copper, TiN and AuAl₂, and in an earlier test by 38 in VN."}, "notes": ["The spectrum is that of independent particles, without local fields or spin–orbit coupling. The free electrons' damping isn't calculated, but taken as 0.1 eV. The transitions between bands are smeared by 0.1 eV, and their lifetimes, which would smooth peaks and dips, are left out.", "A reflectance is a flat surface's at normal incidence, and the colour is that of its mirror reflection in daylight. They and ε are means over polarisations. The film is free-standing and has that mean ε, and the sunlight is AM1.5G. The sphere is far smaller than the wavelength, and a value for a range is a mean over photon energy.", "r²SCAN misplaces the f levels of La, so the transitions from or to them are unreliable.", "The lowest plasmon is taken as the first energy at which ε₁ rises through zero with an ε₂ under 2, or under 5 if that zero is sharp. The strongest peak of energy loss can lie far higher. Over 8 eV ε₁ often grazes zero, so the plasmon can be many eV wide, and another zero could have counted. Its energy hasn't been tested against measurement."], "values": {"unscreened_plasma_energy_of_free_electrons_eV": 3.46, "least_unscreened_plasma_energy_over_polarisations_eV": 2.27, "polarisation_of_plasmon_and_onset": "across c", "lowest_plasmon_eV": 13.89, "interband_onset_eV": null, "reflectance_percent": {"450 nm": 42, "550 nm": 49, "633 nm": 53, "650 nm": 54}, "permittivity_at_633_nm": {"ε1": -2.8, "ε2": 17}, "interband_ε2": {"0.5 eV": 71, "0.75 eV": 40, "1 eV": 29, "1.25 eV": 25, "1.5 eV": 20, "2 eV": 16, "3 eV": 10, "5 eV": 8.2}, "plasmonic_quality_−ε1/ε2_at_633_nm": 0.17, "colour_CIELAB": {"L*": 75, "a*": 4, "b*": 7, "C*": 9}, "sunlight_absorbed_by_an_opaque_piece_percent": 45, "daylight_through_a_10_nm_film_percent": 34, "width_of_hyperbolic_range_eV": 0.0, "absorption_of_a_small_sphere_in_water_um2_per_um3": {"400 to 700 nm": 19, "700 to 1350 nm": 6.2}, "mean_interband_ε2_from_800_to_2500_nm": 33}, "structure": {"cell": {"a": 4.434, "c": 10.49}, "sites": [["La", "2g", 0, 0.5, 0.2477], ["Ni", "1a", 0, 0, 0], ["Ni", "2g", 0, 0.5, 0.6261], ["Ru", "1b", 0.5, 0.5, 0], ["Sn", "1c", 0.5, 0.5, 0.5], ["Sn", "1d", 0, 0, 0.5], ["Sn", "2g", 0, 0.5, 0.8681]], "relaxed_in": "r²SCAN", "starting_structure": "a calculated one from the Alexandria database"}, "ground_state": {"method": "r²SCAN", "program": "dft", "energy_above_hull_meV_per_atom": 36, "magnetic_order": "none"}, "notes_on_the_results": {"notes": ["The free electrons' plasma energy is 3.46 eV (3.9 across c and 2.3 along c). The plasmon is given for light polarised across c, where the crystal conducts best. That polarisation's ε₁ first rises through zero at 2.43 eV, but with an ε₂ of 11 that is too damped to count as a plasmon. The lowest zero that is sharp, or has little loss, is the plasmon at 13.89 eV.", "For light polarised across c, the ε₂ of the transitions between bands is already over 1 at 0.3 eV, the lowest energy that is looked at, so no onset is given. A clear window, in which it stays under 1 just above the plasmon, is looked for only where the plasmon lies under 5 eV.", "At 633 nm, by axis, ε is −4.0 + 19i across c and −0.39 + 12i along c. Depending on the polarisation, it reflects 57% across c and 46% along c, a contrast of 11 points.", "The absorption of a small sphere of it in water has no strong, clear peak between 0.5 and 5 eV, but rises to 60 μm² per μm³ by 5 eV. The sphere's plasmon needs ε₁ near −3.5 and a small ε₂.", "From 2.00 eV to 2.42 eV, ε₁ is negative for one polarisation and positive for another, and that is the widest of several such stretches. But to count as hyperbolic it has to be larger in size than ε₂ in both, and no such range is 0.05 eV wide. Within that stretch it comes nearest at 2.32 eV, where ε is −2.3 + 11i across c and 2.4 + 11i along c."]}, "run_times": {"this_property": ["r²SCAN single point with independent-particle optics (10 atoms, 294 k-points, 147-point k-mesh for the optics, 181 bands, k·p interpolation between the k-points): 2.0 min on 4 vCPUs (AMD EPYC)."]}}